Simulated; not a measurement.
{"formula": "BaIr2AsP", "space_group": "I4mm", "property": "orbital make-up of the electronic states", "method": {"name": "r²SCAN, with Löwdin's projections of the states", "program": "our DFT code", "known_error": "In our tests on 61 crystals, our DFT code and VASP agreed within 0.05 eV on a centre and 1 point on a share nine times in ten, but another choice of orbitals often changes a share by 10 to 60% of itself, and typically moves a centre by 0.1 eV, or by 0.3 for an early metal's d and 0.7 for a metal's p."}, "notes": ["Our DFT code projects the states on free atoms' orbitals, made orthogonal by Löwdin's method, and our own script averages over energy, so counts and shares are approximate.", "A shell's centre is the mean energy of the middle 80% of its filled states, over all its element's atoms, and its marks are the means around their 10% and 90% points. Its count includes its share of the bonds, so a formally empty shell has one too.", "Energies are from the Fermi level, and states are counted down to −12 eV, or −17 for Ba 5p, As 4s, As 4p and P 3p. A shell may have gaps between its marks, so its centre is a mean and needn't be a level. Weight in a distant band can pull a mark far out, and the centre too.", "Densities of states are of both spins, and are converged to about 5%, except beside narrow peaks and in dips. Those at the Fermi level are averaged over about 0.1 eV, so beside a steep edge they take in its tail.", "The rest of the states lies in shells that aren't named, such as most elements' outer s, or in no orbital, as between the atoms. Most metals' empty p shells aren't projected on, so their neighbours' counts and shares take in part of that weight.", "The empty d shell of Ba is projected on for the shares, and not for the counts.", "The d shell of Ba is wide enough to take in part of the neighbours' states, so its weight at the Fermi level can be too high.", "These states are calculated without spin–orbit coupling, which would split Ba 5p and Ir 5d."], "structure": {"cell": {"a": 4.007, "c": 12.931}, "sites": [["Ba", "2a", 0, 0, 0], ["Ir", "4b", 0, 0.5, 0.2368], ["As", "2a", 0, 0, 0.3499], ["P", "2a", 0, 0, 0.6434]], "relaxed_in": "r²SCAN", "starting_structure": "a calculated one from the Open Quantum Materials Database"}, "values": {"filled_shells": {"Ba 5p": {"electrons_per_atom": 6.0, "centre_eV": -14.27, "lower_mark_eV": -14.8, "upper_mark_eV": -13.2}, "Ir 5d": {"electrons_per_atom": 7.9, "centre_eV": -3.85, "lower_mark_eV": -6.4, "upper_mark_eV": -1.7}, "As 4s": {"electrons_per_atom": 1.7, "centre_eV": -12.18, "lower_mark_eV": -13.9, "upper_mark_eV": -5.8}, "As 4p": {"electrons_per_atom": 3.8, "centre_eV": -4.71, "lower_mark_eV": -7.1, "upper_mark_eV": -1.3}, "P 3p": {"electrons_per_atom": 3.7, "centre_eV": -5.14, "lower_mark_eV": -7.5, "upper_mark_eV": -1.6}}, "states_at_the_fermi_level_per_eV_per_atom": 0.52, "mean_states_per_eV_per_atom_in_ranges_from_the_fermi_level": {"−1.5 to 0 eV": 0.32, "−0.3 to 0 eV": 0.49, "0 to 0.3 eV": 0.51, "0 to 1.5 eV": 0.67}, "shares_at_the_fermi_level_percent": {"Ir 5d": 31, "Ba 5d": 27, "As 4p": 15, "P 3p": 11, "As 4s": 2, "the rest": 15}, "states_at_the_fermi_level_per_eV_per_atom_of_its_element": {"Ba 5d": 0.71, "Ir 5d": 0.4, "As 4s": 0.045, "As 4p": 0.38, "P 3p": 0.28}}, "ground_state": {"method": "r²SCAN", "program": "our DFT code", "energy_above_hull_meV_per_atom": 6, "magnetic_order": "none"}, "notes_on_the_results": {"notes": ["Within 1.5 eV of the Fermi level the density of states, per eV and atom and averaged over about 0.1 eV, is highest (1.44) at +1.05 eV. It stays above half of that from +0.68 to +1.23 eV. Within 1.5 eV of the Fermi level it is lowest (0.21) at −0.80 eV."]}, "run_times": {"this_property": ["Our DFT code, r²SCAN single point with density of states, 2 runs (5 atoms, 9×9×9 k-mesh, 17×17×17 k-mesh for the density of states): 19 to 20 s each on 16 vCPUs (AMD EPYC).", "Of these, the runs added for the analysis of the shells (methods run: r²SCAN) used 5.3 vCPU-minutes.", "Of these, the runs added for the analysis of the Fermi level (methods run: r²SCAN) used 5.1 vCPU-minutes.", "A calculation may also rest on runs that weren't added for it."]}}